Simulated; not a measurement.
{"formula": "Ta14NbRh", "space_group": "Cmmm", "property": "optical response and colour of a metal", "method": {"name": "r²SCAN", "program": "dft", "known_error": "In our tests on 21 metals, its reflectance near 633 nm missed the measured one by 4 percentage points in the median, but by 19 to 28 in copper, TiN and AuAl₂, and in an earlier test by 38 in VN."}, "notes": ["The spectrum is that of independent particles, without local fields or spin–orbit coupling. The free electrons' damping isn't calculated, but taken as 0.1 eV. The transitions between bands are smeared by 0.1 eV, and their lifetimes, which would smooth peaks and dips, are left out.", "A reflectance is a flat surface's at normal incidence, and the colour is that of its mirror reflection in daylight. They and ε are means over polarisations. The film is free-standing and has that mean ε, and the sunlight is AM1.5G. The sphere is far smaller than the wavelength, and a value for a range is a mean over photon energy.", "The lowest plasmon is taken as the first energy at which ε₁ rises through zero with an ε₂ under 2, or under 5 if that zero is sharp. The strongest peak of energy loss can lie far higher. Over 8 eV ε₁ often grazes zero, so the plasmon can be many eV wide, and another zero could have counted. Its energy hasn't been tested against measurement."], "values": {"unscreened_plasma_energy_of_free_electrons_eV": 5.38, "least_unscreened_plasma_energy_over_polarisations_eV": 4.18, "polarisation_of_plasmon_and_onset": "along a", "lowest_plasmon_eV": 22.15, "interband_onset_eV": null, "reflectance_percent": {"450 nm": 50, "550 nm": 53, "633 nm": 59, "650 nm": 61}, "permittivity_at_633_nm": {"ε1": -6.0, "ε2": 16}, "interband_ε2": {"0.5 eV": 121, "0.75 eV": 46, "1 eV": 29, "1.25 eV": 23, "1.5 eV": 20, "2 eV": 16, "3 eV": 15, "5 eV": 14}, "plasmonic_quality_−ε1/ε2_at_633_nm": 0.36, "colour_CIELAB": {"L*": 78, "a*": 2, "b*": 4, "C*": 5}, "sunlight_absorbed_by_an_opaque_piece_percent": 33, "daylight_through_a_10_nm_film_percent": 26, "width_of_hyperbolic_range_eV": 0.0, "absorption_of_a_small_sphere_in_water_um2_per_um3": {"400 to 700 nm": 16, "700 to 1350 nm": 4.3}, "mean_interband_ε2_from_800_to_2500_nm": 39}, "structure": {"cell": {"a": 6.558, "b": 9.314, "c": 9.266}, "sites": [["Ta", "2a", 0, 0, 0], ["Ta", "2b", 0.5, 0, 0], ["Ta", "4e", 0.25, 0.25, 0], ["Ta", "4f", 0.25, 0.25, 0.5], ["Ta", "8n", 0, 0.2511, 0.2485], ["Ta", "8o", 0.2501, 0, 0.2556], ["Nb", "2c", 0.5, 0, 0.5], ["Rh", "2d", 0, 0, 0.5]], "relaxed_in": "r²SCAN", "starting_structure": "a calculated one from the Alexandria database"}, "ground_state": {"method": "r²SCAN", "program": "dft", "energy_above_hull_meV_per_atom": 15, "magnetic_order": "none"}, "notes_on_the_results": {"notes": ["The free electrons' plasma energy is 5.38 eV (6.7 along a, 5.0 along b and 4.2 along c). The plasmon is given for light polarised along a, where the crystal conducts best. That polarisation's ε₁ first rises through zero at 2.87 eV, but with an ε₂ of 15 that is too damped to count as a plasmon. The lowest zero that is sharp, or has little loss, is the plasmon at 22.15 eV.", "Up to 8 eV, the mean ε₂ of the transitions between bands has a local peak of 19 at 5.6 eV. For light polarised along a, the ε₂ of the transitions between bands is already over 1 at 0.3 eV, the lowest energy that is looked at, so no onset is given. A clear window, in which it stays under 1 just above the plasmon, is looked for only where the plasmon lies under 5 eV.", "The absorption of a small sphere of it in water has no strong, clear peak between 0.5 and 5 eV, but rises to 33 μm² per μm³ by 5 eV. The sphere's plasmon needs ε₁ near −3.5 and a small ε₂.", "From 2.52 eV to 2.86 eV, ε₁ is negative for one polarisation and positive for another, and that is the widest of several such stretches. But to count as hyperbolic it has to be larger in size than ε₂ in both, and no such range is 0.05 eV wide. Within that stretch it comes nearest at 2.68 eV, where ε is −1.0 + 15i along a, −0.24 + 15i along b and 0.86 + 16i along c."]}, "run_times": {"this_property": ["r²SCAN single point with independent-particle optics (16 atoms, 240 k-points, 120-point k-mesh for the optics, 273 bands, k·p interpolation between the k-points): 1.8 min on 16 vCPUs (AMD EPYC)."]}}